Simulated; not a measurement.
{"formula": "Y6AgSe5", "space_group": "C2/m", "property": "optical response and colour of a metal", "method": {"name": "r²SCAN", "program": "dft", "known_error": "In our tests on 21 metals, its reflectance near 633 nm missed the measured one by 4 percentage points in the median, but by 19 to 28 in copper, TiN and AuAl₂, and in an earlier test by 38 in VN."}, "notes": ["The spectrum is that of independent particles, without local fields or spin–orbit coupling. The free electrons' damping isn't calculated, but taken as 0.1 eV. The transitions between bands are smeared by 0.1 eV, and their lifetimes, which would smooth peaks and dips, are left out.", "A reflectance is a flat surface's at normal incidence, and the colour is that of its mirror reflection in daylight. They and ε are means over polarisations. The film is free-standing and has that mean ε, and the sunlight is AM1.5G. The sphere is far smaller than the wavelength, and a value for a range is a mean over photon energy.", "The lowest plasmon is taken as the first energy at which ε₁ rises through zero with an ε₂ under 2, or under 5 if that zero is sharp. The strongest peak of energy loss can lie far higher. Over 8 eV ε₁ often grazes zero, so the plasmon can be many eV wide, and another zero could have counted. Its energy hasn't been tested against measurement."], "structure": {"cell": {"a": 7.105, "b": 12.316, "c": 7.096, "beta": 109.56}, "sites": [["Ag", "2a", 0, 0, 0], ["Y", "4i", 0.248, 0, 0.7511], ["Y", "8j", 0.253, 0.3342, 0.7538], ["Se", "2d", 0, 0.5, 0.5], ["Se", "4g", 0, 0.3347, 0], ["Se", "4h", 0, 0.1703, 0.5]], "relaxed_in": "r²SCAN", "starting_structure": "a calculated one from the Alexandria database"}, "values": {"unscreened_plasma_energy_of_free_electrons_eV": 2.49, "least_unscreened_plasma_energy_over_polarisations_eV": 2.19, "polarisation_of_plasmon_and_onset": "in the direction in which the crystal conducts best", "lowest_plasmon_eV": 14.9, "interband_onset_eV": null, "reflectance_percent": {"450 nm": 28, "550 nm": 47, "633 nm": 59, "650 nm": 59}, "permittivity_at_633_nm": {"ε1": -6.0, "ε2": 8.7}, "interband_ε2": {"0.5 eV": 37, "0.75 eV": 35, "1 eV": 35, "1.25 eV": 29, "1.5 eV": 18, "2 eV": 7.9, "3 eV": 3.4, "5 eV": 5.9}, "plasmonic_quality_−ε1/ε2_at_633_nm": 0.69, "colour_CIELAB": {"L*": 75, "a*": 2, "b*": 24, "C*": 24}, "sunlight_absorbed_by_an_opaque_piece_percent": 47, "daylight_through_a_10_nm_film_percent": 53, "width_of_hyperbolic_range_eV": 0.0, "absorption_of_a_small_sphere_in_water_um2_per_um3": {"400 to 700 nm": 36, "700 to 1350 nm": 6.7}, "mean_interband_ε2_from_800_to_2500_nm": 31}, "ground_state": {"method": "r²SCAN", "program": "dft", "energy_above_hull_meV_per_atom": 0, "magnetic_order": "none"}, "notes_on_the_results": {"notes": ["The free electrons' plasma energy is 2.49 eV (2.7 at 41° from c, 2.6 at 21° from a and 2.2 along b). The plasmon is given for light polarised in the direction in which the crystal conducts best. That polarisation's ε₁ first rises through zero at 0.42 eV, but with an ε₂ of 36 that is too damped to count as a plasmon. The lowest zero that is sharp, or has little loss, is the plasmon at 14.90 eV.", "Up to 8 eV, the mean ε₂ of the transitions between bands has a local peak of 7.9 at 6.2 eV. For light polarised in the direction in which the crystal conducts best, the ε₂ of the transitions between bands is already over 1 at 0.3 eV, the lowest energy that is looked at, so no onset is given. A clear window, in which it stays under 1 just above the plasmon, is looked for only where the plasmon lies under 5 eV.", "At 633 nm, depending on the polarisation, the reflectance runs from 57 to 61%, a contrast of 4 points.", "Between 0.5 and 5 eV, a small sphere of it in water absorbs with its most prominent peak at 2.52 eV, where its cross-section for each volume is 48 μm² per μm³ and ε is −2.0 + 4.5i for the polarisation that absorbs most. The sphere's plasmon needs ε₁ near −3.5 and a small ε₂.", "From 7.25 eV to 7.48 eV, ε₁ is negative for one polarisation and positive for another, and that is the widest of several such stretches. But to count as hyperbolic it has to be larger in size than ε₂ in both, and no such range is 0.05 eV wide. Within that stretch it comes nearest at 7.37 eV, where ε is −0.28 + 6.4i at 24° from a and 0.29 + 6.6i along b."]}, "run_times": {"this_property": ["r²SCAN single point with independent-particle optics (12 atoms, 6×6×6 k-mesh, 195 bands, k·p interpolation between the k-points): 70 s on 16 vCPUs (AMD EPYC)."]}}